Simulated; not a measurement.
{"formula": "KTlBr2", "space_group": "P4/mmm", "property": "relaxed structure and formation energy", "method": {"name": "r²SCAN+rVV10", "program": "our DFT code"}, "notes": ["A learned potential took the relaxation's first steps, and DFT finished it. No distortion of lower symmetry was looked for, except any that an order of spins or orbitals brings, so the crystal may be unstable against one.", "The values with spin–orbit coupling rest on a further run, with no atom moved. All the others leave it out. In our tests on six compounds, our DFT code and VASP differed by 0.01 eV per atom on average in the coupling's effect on the formation energy.", "The hull is built from a list of measured and predicted phases of these elements, in the same method. Most of those were relaxed by a learned potential and then loosely by DFT, which in a few left the potential's cell as it was.", "Without spin–orbit coupling, which lowers free atoms of Tl, Pb, Bi and Po, the cohesive energy is too high.", "A label such as Br1 counts that element's sites, in the structure's order.", "The formation energy is relative to bcc K, hcp Tl and solid Br₂.", "Our list of phases has no other structure of this formula, so none was compared.", "Without spin–orbit coupling, the gap in r²SCAN+rVV10 of a halide of Tl or Pb is typically about 10% too narrow.", "With spin–orbit coupling a gap in r²SCAN+rVV10 is usually too narrow, so it needn't be nearer the real one than the gap without."], "values": {"formation_energy_eV_per_atom": -1.452, "energy_above_hull_meV_per_atom": 14, "cohesive_energy_eV_per_atom": 3.01, "band_gap_eV": 2.67, "gap_is_direct": true, "least_direct_gap_eV": 2.67, "density_g_per_cm3": 4.72, "volume_Å3_per_atom": 35.49, "magnetic_order": "none", "formation_energy_with_spin_orbit_eV_per_atom": -1.41, "band_gap_with_spin_orbit_eV": 2.28, "least_direct_gap_with_spin_orbit_eV": 2.28, "dimensions_of_bonding": 3, "is_polar": false, "nearest_neighbours_Å": {"K–Br": 3.28, "Tl–Br": 3.28}, "neighbours": {"K": "6 Br (2 at 3.28 and 4 at 3.29 Å) [KBr₆ octahedron]", "Tl": "6 Br (2 at 3.28 and 4 at 3.29 Å) [TlBr₆ octahedron]", "Br1": "2 K at 3.28 Å and 4 Tl at 3.29 Å", "Br2": "2 Tl at 3.28 Å and 4 K at 3.29 Å"}, "lowest_mixture_of_other_formulas": [{"formula": "KBr", "space_group": "Fm-3m", "share_of_atoms": 0.5, "formation_energy_eV_per_atom": -1.979, "structure_is_from": "the Materials Project"}, {"formula": "TlBr", "space_group": "Pm-3m", "share_of_atoms": 0.5, "formation_energy_eV_per_atom": -0.954, "structure_is_from": "the Materials Project"}], "energy_above_that_mixture_meV_per_atom": 14}, "structure": {"cell": {"a": 4.649, "c": 6.568}, "sites": [["K", "1a", 0, 0, 0], ["Tl", "1d", 0.5, 0.5, 0.5], ["Br", "1b", 0, 0, 0.5], ["Br", "1c", 0.5, 0.5, 0]], "relaxed_in": "r²SCAN+rVV10", "before_relaxation": {"source": "a calculated one from the Open Quantum Materials Database", "space_group": "P4/mmm", "cell": {"a": 4.752, "c": 6.71}, "sites": [["K", "1a", 0, 0, 0], ["Tl", "1d", 0.5, 0.5, 0.5], ["Br", "1b", 0, 0, 0.5], ["Br", "1c", 0.5, 0.5, 0]]}}, "notes_on_the_results": {"notes": ["Through its 6 Br, Tl shares edges with 4 Tl, and corners with 6 Tl (Tl–Br–Tl 180°). That count leaves out K.", "The relaxed crystal is itself among the listed phases, one from OQMD.", "No moments survive from a start with parallel spins.", "The band gap is direct, at R."], "on_the_method": {"known_error": "On compounds with a large volume per atom in our tests, it missed measured formation enthalpies by 0.06 eV per atom and volumes by 1.7% on average. Its competing phases and elements may have used any of our builds. Put on one zero, their energies agreed within 0.13 meV per atom in nine of ten, but about one magnetic run in fifty ended in another state."}}, "run_times": {"relaxation_and_ground_state": ["The learned potential PET-MAD, first guess at the structure, which DFT may not use (4 atoms): 14 s on 4 vCPUs (AMD EPYC).", "Our DFT code, r²SCAN+rVV10 single point, 2 runs (4 atoms): 5 s (36 k-points) and 7 s (64 k-points, spin-polarised) on 4 vCPUs (AMD EPYC).", "Our DFT code, r²SCAN+rVV10 relaxation, 2 runs (4 atoms): 9 s (64 k-points, 5 steps) and 9 s (256 k-points, 4 steps) on 4 vCPUs (AMD EPYC).", "Our DFT code, r²SCAN+rVV10 single point with band energies, 3 runs (4 atoms, 64 k-points): from 3 s (bands at 7 k-points) to 7 s (bands at 66 k-points) on 4 vCPUs (AMD EPYC), summing to 14 s.", "Our DFT code, r²SCAN+rVV10+SOC single point with band energies (4 atoms, 36 k-points, bands at 8 k-points): 7 s on 4 vCPUs (AMD EPYC).", "Our DFT code, r²SCAN+rVV10+SOC single point with band energies (4 atoms, 36 k-points, with a search for the band edges over many further k-points): 5 s on 16 vCPUs (AMD EPYC).", "Together these used 5.7 vCPU-minutes."]}}